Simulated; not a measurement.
{"formula": "ZnIn2Se2S2", "space_group": "P1", "property": "point defect", "of": {"defect": "S vacancy", "site": ["S", "1a", 0.6189, 0.0925, 0.7507]}, "method": {"name": "r²SCAN+rVV10 supercell at one k-point, searched from several starting structures in PBEsol, corrected for its size, and set against HSE06's band edges", "program": "VASP 6.6.1, with our DFT code for the band edges and the permittivity, and pydefect 0.10.1 for the correction", "known_error": "Seven anion vacancies' levels were 0.6 eV from measured ones on average; formation energies were 0.5 eV off for Schottky and Frenkel pairs, nearly all in halides, and a like calculation of neutral oxygen vacancies was 0.8 eV off."}, "notes": ["Charges from +2 to −2 were calculated, in a supercell of 49 atoms whose images lie 10.5 Å apart. There, at one mean-value k-point, away from Γ, VASP relaxed 14 defect structures with PBEsol, and then, with r²SCAN+rVV10, the best at each charge that the defect held. A relaxation stops, often at its first step in the second functional, once it is predicted to gain under 4 meV more in the first or 8 meV in the second, and that gain is counted. One that runs out of steps may have up to 50 meV left. The size correction (after Kumagai and Oba) uses a static permittivity of 9.3 to 10.2 by axis. Of two sites it is on the one that is lowest at a charge of +2, by 0.01 eV in PBEsol. Its other charges were started only there, and on another site its levels may differ.", "The remaining notes are on the crystal's structure and ground state.", "The gap in r²SCAN+rVV10 is typically 20 to 30% too narrow, by our tests."], "values": {"host_band_gap_eV": 2.18, "stable_charges": [2, 0], "transition_levels": [{"charges": "+2/0", "above_valence_band_eV": 0.55, "below_conduction_band_eV": 1.64}], "formation_energy_with_fermi_level_at_valence_band_top_eV": {"+2": 0.3, "+1": 1.18, "0": 1.39, "-1": 3.67, "-2": 5.94}, "formation_energy_with_fermi_level_in_mid_gap_eV": 1.39, "growth_for_these_energies": {"favours_the_defect": "most", "chemical_potentials_from_elements_at_0_K_eV": {"S": -0.95}, "in_equilibrium_with": ["the phases into which the crystal would decompose, in its place", "solid ZnIn₂S₄ from the Materials Project", "solid ZnIn₂Se₄ from the Materials Project", "solid InSe from the Materials Project", "solid ZnS from the Materials Project"]}, "opposite_growth": {"chemical_potentials_from_elements_at_0_K_eV": {"S": -0.18}, "in_equilibrium_with": ["the phases into which the crystal would decompose, in its place", "elemental Se", "solid ZnIn₂S₄ from the Materials Project", "solid ZnIn₂Se₄ from the Materials Project"], "adds_to_formation_energy_eV": 0.77}, "capture_of_a_carrier": {"charge_before": 2, "captures": "electron", "zero_phonon_line_eV": 1.3, "relaxation_energy_eV": 1.19, "mean_phonon_energy_meV": 12, "huang_rhys_factor": 102.7, "classical_barrier_to_nonradiative_capture_eV": 0.0, "emission_peak_if_radiative_eV": null, "emission_width_at_300_K_eV": null}}, "structure": {"cell": {"a": 5.554, "b": 5.603, "c": 6.878, "alpha": 113.34, "beta": 113.83, "gamma": 89.97}, "sites": [["Zn", "1a", 0, 0, 0], ["In", "1a", 0.5019, 0.4864, 0.0034], ["In", "1a", 0.7421, 0.2404, 0.5018], ["Se", "1a", 0.1322, 0.6447, 0.7328], ["Se", "1a", 0.9236, 0.8591, 0.2698], ["S", "1a", 0.3499, 0.3689, 0.2528], ["S", "1a", 0.6189, 0.0925, 0.7507]], "relaxed_in": "r²SCAN+rVV10", "starting_structure": "a calculated one from the Open Quantum Materials Database"}, "ground_state": {"method": "r²SCAN+rVV10", "program": "our DFT code", "energy_above_hull_meV_per_atom": 18, "magnetic_order": "none"}, "notes_on_the_results": {"notes": ["Aligned by the mean electrostatic potential, HSE06's valence-band top lies 0.31 eV below r²SCAN+rVV10's, and its conduction-band bottom 0.21 eV above r²SCAN+rVV10's, whose gap is 1.67 eV with the supercell's settings. Unless it is said below, a deep level stays put while those edges move, so its depth changes by that edge's shift.", "The level (+2/0) takes more than one electron at once (negative U), and there the charge +1 lies 0.33 eV higher. No negative state was found to be stable in the gap (though the crossing (0/−1) lies only 0.10 eV inside the conduction band).", "At a charge of +2, its nearest Zn (at first 2.34 Å away) moves about 0.7 Å outwards, and its 2 nearest In (at first 2.48 Å away) move about 0.7 Å outwards. At a charge of 0, its nearest Zn (at first 2.34 Å away) moves about 0.6 Å outwards, and its 2 nearest In (at first 2.48 Å away) move about 0.45 Å inwards.", "At a charge of −2 it or the atoms near it can rearrange, but the best such structure that was found misses being stable by 0.18 eV where it comes nearest: its nearest Zn (at first 2.34 Å away) moves about 0.05 Å inwards, and its 2 nearest In (at first 2.48 Å away) move about 0.6 Å inwards.", "These energies put the crystal 18 meV per atom above its competing phases of other formulas, which is within the functional's error, so it is taken as level with them, which narrows the chemical potentials' range or fixes them.", "At a charge of +2 the defect can capture an electron from the conduction-band bottom, which frees 1.30 eV. The atoms then move, by 14.7 amu^½ Å in mass-weighted distance, and give 1.19 eV to phonons, so the emission peaks at 0.11 eV. Of that relaxation, 0.07 eV is the correction for the cell's size, mostly for the ions' polarisation beyond it. The motion and its forces are only those within the cell. By the forces that set off that motion, the phonons' mean energy is 12 meV, and so the Huang–Rhys factor is 103. That makes the band 0.28 eV wide at half its height in the cold, and 0.59 eV at 300 K. The two states' parabolas cross 0.00 eV up, which is the classical barrier to capture without light. Any error in HSE06's gap passes into these energies. This capture is at the level (+2/+1), 0.88 eV above the valence-band top and 1.30 eV below the conduction-band bottom. That isn't among the levels above, since the state at a charge of +1 misses being stable by 0.33 eV where it comes nearest. In that state, with one unpaired electron and 63% of the atoms' spin on two In and two Se, its nearest Zn (at first 2.34 Å away) moves about 0.65 Å outwards, and its 2 nearest In (at first 2.48 Å away) move about 0.15 Å inwards. Stiff modes rule the phonons' mean energy, so the Huang–Rhys factor is a lower bound. By these energies so much of what the capture frees goes to phonons that it would hardly give light, so its peak and width are only for information. In our tests in GaN, this method's emission peaks were 0.15 to 0.9 eV too low."]}, "run_times": {"this_property": ["Our DFT code, r²SCAN single point (7 atoms, 4×4×4 k-mesh): 13 s on 4 vCPUs (AMD EPYC).", "Our DFT code, r²SCAN single point (7 atoms, 294 k-points): 16 s on 16 vCPUs (AMD EPYC).", "Our DFT code, r²SCAN single point with band energies (7 atoms, 4×4×4 k-mesh, bands at 202 k-points): 14 s on 16 vCPUs (AMD EPYC).", "Our DFT code, r²SCAN single point with band energies (7 atoms, 4×4×4 k-mesh, bands at 7 k-points): 12 s on 4 vCPUs (AMD EPYC).", "Our DFT code, HSE06 single point (7 atoms, 4×4×4 k-mesh): 50 s on 16 vCPUs (AMD EPYC).", "Our DFT code, r²SCAN single point with band energies (7 atoms, 150 k-points, bands at 4 k-points): 27 s on 4 vCPUs (Intel Xeon).", "Our DFT code, r²SCAN DFPT Γ-point phonons, permittivity and Born charges with their ground state (7 atoms, 96 k-points, 294-point k-mesh for the density and further k-points of its own for the field's response): 85 s on 16 vCPUs (AMD EPYC).", "pydefect, finite-size charge corrections, 17 runs: 2 to 3 s each on 4 vCPUs, summing to 38 s.", "Its runs, timed or not, include those on the perfect crystal, and any on an element, but not those behind its hull of competing phases."]}}